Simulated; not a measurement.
{"formula": "CuP2O6", "space_group": "C2/c", "property": "lattice thermal conductivity", "of": {"temperature_K": 300}, "method": {"name": "harmonic phonons by finite displacements in r²SCAN", "program": "Our DFT code for the forces and phonopy 4.13 for the interpolation, with our own scripts for the force constants and sums", "known_error": "In our tests of r²SCAN, 11 of 136 crystals with a measured structure had an imaginary mode, and in 7 crystals whose lowest mode was at 20i to 73i cm⁻¹, VASP's lay within 9 cm⁻¹ of it."}, "notes": ["Wavevectors q are in the reciprocal axes of the conventional cell.", "The remaining notes are on the crystal's structure and ground state.", "A crystal with this formula and space group has been made, but this one began from another, predicted structure, and needn't have the same arrangement of atoms.", "r²SCAN can choose the wrong magnetic order, or give one to a crystal that really has none."], "caution": "Some of these results are doubtful; see the notes after them.", "values": {"conductivity_W_per_m_K": null}, "structure": {"cell": {"a": 9.923, "b": 8.854, "c": 4.956, "beta": 110.79}, "sites": [["Cu", "4e", 0, 0.1109, 0.25], ["P", "8f", 0.2144, 0.4068, 0.2427], ["O", "8f", 0.1228, 0.0803, 0.6453], ["O", "8f", 0.1483, 0.2554, 0.1827], ["O", "8f", 0.153, 0.4927, 0.4586]], "relaxed_in": "r²SCAN", "starting_structure": "a calculated one from the Materials Project"}, "ground_state": {"method": "r²SCAN", "program": "our DFT code", "energy_above_hull_meV_per_atom": 14, "magnetic_order": "antiferromagnetic", "kind_of_order_is_decided_in_this_method": false}, "notes_on_the_results": {"notes": ["No conductivity was calculated, since the Boltzmann equation needs every phonon to be real.", "There are imaginary modes at 1 of the 6 wavevectors that were calculated. The lowest calculated mode is 71i cm⁻¹ at the zone-boundary point q = (1, 0, 0). It has 63% of its kinetic energy on O and 34% on P, and moves the atoms mostly along b. O moves furthest. So the crystal would distort at 0 K, unless zero-point motion prevents it. Heat can make such a structure stable, which harmonic phonons can't show.", "The remaining notes are on the crystal's structure and ground state.", "The crystal lies 14 meV per atom above another structure of this formula, a measured one (COD 1007060) in space group C2/c too but with its atoms arranged differently.", "The magnetic order is undecided, since the lowest states are too close to rank with confidence.", "The gap depends on the order: in r²SCAN and on the same k-points, another state, with a net moment of 1.0 μB per formula unit, has a gap that is 0.26 eV narrower.", "Without a U, the gap in r²SCAN of a compound with moments on an open d shell can be several times too narrow."]}, "run_times": {"this_property": ["Our DFT code, r²SCAN single point, 125 runs (spin-polarised): from 35 s (18 atoms, 320 k-points) to 4.7 min (36 atoms, 160 k-points) on 16 vCPUs, summing to 4.9 h.", "Our DFT code, PBEsol+U single point, 4 runs (18 atoms, spin-polarised): from 11 s (30 k-points, light settings) to 31 s (48 k-points) on 4 vCPUs (Intel Xeon), summing to 79 s.", "Our DFT code, PBEsol+U single point (18 atoms, 196 k-points, spin-polarised): 23 s on 16 vCPUs (Intel Xeon).", "Our DFT code, PBEsol+U search for the lowest filling of the orbitals, 2 runs (18 atoms, 12 k-points, spin-polarised, light settings): 8 to 46 s each on 4 vCPUs (Intel Xeon).", "Our DFT code, PBEsol+U relaxation (18 atoms, 48 k-points, spin-polarised, 7 steps): 12 s on 16 vCPUs (AMD EPYC).", "Our DFT code, PBEsol+U single point with band energies, 3 runs (18 atoms, 196 k-points, spin-polarised): from 22 s (bands at 10 k-points) to 46 s (bands at 106 k-points) on 16 vCPUs (Intel Xeon), summing to 1.9 min.", "Our DFT code, PBEsol+U DFPT permittivity and Born charges with their ground state (18 atoms, 75 k-points, further k-points of its own for the field's response, spin-polarised): 79 s on 16 vCPUs (Intel Xeon).", "phonopy, phonon spectrum and thermal properties from given force constants (18 atoms): 18 s on 4 vCPUs (Intel Xeon).", "phonopy, phonon density of states from given force constants (18 atoms): 6 s on 4 vCPUs (Intel Xeon).", "Together these used 80 vCPU-hours."]}}